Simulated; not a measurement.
{"formula": "La2Rh4AgSn3", "space_group": "P-4m2", "property": "orbital make-up of the electronic states", "method": {"name": "r²SCAN, with Löwdin's projections of the states", "program": "our DFT code", "known_error": "In our tests on 61 crystals, our DFT code and VASP agreed within 0.05 eV on a centre and 1 point on a share nine times in ten, but another choice of orbitals often changes a share by 10 to 60% of itself, and typically moves a centre by 0.1 eV, or by 0.3 for an early metal's d and 0.7 for a metal's p."}, "notes": ["Our DFT code projects the states on free atoms' orbitals, made orthogonal by Löwdin's method, and our own script averages over energy, so counts and shares are approximate.", "A shell's centre is the mean energy of the middle 80% of its filled states, over all its element's atoms, and its marks are the means around their 10% and 90% points. Its count includes its share of the bonds, so a formally empty shell has one too.", "Energies are from the Fermi level, and states are counted down to −12 eV, or −17 for La 5d, Sn 5s and Sn 5p. A shell may have gaps between its marks, so its centre is a mean and needn't be a level. Weight in a distant band can pull a mark far out, and the centre too.", "Densities of states are of both spins, and are converged to about 5%, except beside narrow peaks and in dips. Those at the Fermi level are averaged over about 0.1 eV, so beside a steep edge they take in its tail.", "The rest of the states lies in shells that aren't named, such as most elements' outer s, or in no orbital, as between the atoms. Most metals' empty p shells aren't projected on, so their neighbours' counts and shares take in part of that weight.", "The d shell of La is wide enough to take in part of the neighbours' states, so its weight in the filled states and at the Fermi level can be too high.", "The f shell of La is empty in the free atom, so its count is mixed in from other states, and its weight in the filled states and at the Fermi level depends much on the projection.", "These states are calculated without spin–orbit coupling, which would split Sn 5p."], "values": {"filled_shells": {"La 5d": {"electrons_per_atom": 2.0, "centre_eV": -2.43, "lower_mark_eV": -6.4, "upper_mark_eV": -0.4}, "La 4f": {"electrons_per_atom": 0.2, "centre_eV": -1.67, "lower_mark_eV": -4.1, "upper_mark_eV": -0.3}, "Rh 4d": {"electrons_per_atom": 8.5, "centre_eV": -2.27, "lower_mark_eV": -4.0, "upper_mark_eV": -1.1}, "Ag 4d": {"electrons_per_atom": 9.8, "centre_eV": -5.0, "lower_mark_eV": -5.4, "upper_mark_eV": -3.1}, "Sn 5s": {"electrons_per_atom": 1.3, "centre_eV": -7.95, "lower_mark_eV": -8.8, "upper_mark_eV": -3.9}, "Sn 5p": {"electrons_per_atom": 2.6, "centre_eV": -3.05, "lower_mark_eV": -4.8, "upper_mark_eV": -0.7}}, "states_at_the_fermi_level_per_eV_per_atom": 0.5, "mean_states_per_eV_per_atom_in_ranges_from_the_fermi_level": {"−1.5 to 0 eV": 0.73, "−0.3 to 0 eV": 0.5, "0 to 0.3 eV": 0.59, "0 to 1.5 eV": 0.63}, "shares_at_the_fermi_level_percent": {"Rh 4d": 36, "Sn 5p": 23, "La 5d": 23, "Sn 5s": 4, "La 4f": 3, "Ag 4d": 1, "the rest": 10}, "states_at_the_fermi_level_per_eV_per_atom_of_its_element": {"La 5d": 0.58, "La 4f": 0.084, "Rh 4d": 0.45, "Ag 4d": 0.075, "Sn 5s": 0.06, "Sn 5p": 0.39}}, "structure": {"cell": {"a": 4.37, "c": 11.228}, "sites": [["La", "2g", 0, 0.5, 0.2569], ["Rh", "1a", 0, 0, 0], ["Rh", "1b", 0.5, 0.5, 0], ["Rh", "2g", 0, 0.5, 0.643], ["Ag", "1c", 0.5, 0.5, 0.5], ["Sn", "1d", 0, 0, 0.5], ["Sn", "2g", 0, 0.5, 0.8742]], "relaxed_in": "r²SCAN", "starting_structure": "a calculated one from the Alexandria database"}, "ground_state": {"method": "r²SCAN", "program": "our DFT code", "energy_above_hull_meV_per_atom": 52, "magnetic_order": "none"}, "notes_on_the_results": {"notes": ["Within 1.5 eV of the Fermi level the density of states, per eV and atom and averaged over about 0.1 eV, is highest (1.69) at the lower end of that range. Within 1.5 eV of the Fermi level it is lowest (0.39) at the upper end of that range."]}, "run_times": {"this_property": ["Our DFT code, r²SCAN single point with density of states (10 atoms, 256 k-points, 1,350-point k-mesh for the density of states): 42 s on 16 vCPUs (AMD EPYC)."]}}